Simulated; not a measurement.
{"formula": "GdVO4", "space_group": "I4_1/a", "property": "refractive index and optical absorption", "method": {"name": "r²SCAN by independent particles, moved to HSE06's gap, without excitons, local fields, phonons or spin–orbit coupling", "program": "dft", "known_error": "We have no test on magnets, and in our tests on 54 other crystals with direct gaps over 1.2 eV, it missed the refractive index measured below the gap by 3% on average."}, "notes": ["In a magnet one shift for all transitions is crude, and those within an ion's own shell, which colour many such crystals, are missing. r²SCAN misplaces the f levels of Gd, so the transitions from or to them are unreliable.", "The onsets share the error of HSE06's gap. In our tests on 35 oxides of early transition metals to which it gave over 4 eV, HSE06's gap was always wider than the measured one, mostly an edge of absorption, by 1.0 eV on average.", "The remaining notes are on the crystal's structure and ground state.", "In a wide-gap oxide of Ti, V, Nb, Ta, Mo or W, the gap in r²SCAN is typically 0 to 15% below the measured edge of absorption, by our tests.", "r²SCAN can choose the wrong magnetic order, or give one to a crystal that really has none."], "values": {"refractive_index_at_long_wavelengths": 2.18, "electronic_permittivity": 4.75, "refractive_index_at_589_nm": 2.25, "refractive_index_at_589_nm_by_polarisation": {"across c": 2.28, "along c": 2.17}, "birefringence_at_long_wavelengths": 0.101, "birefringence_at_589_nm": 0.113, "abbe_number": 25, "onset_of_direct_absorption_at_1_per_μm_eV": 4.61, "onset_above_band_gap_eV": 0.15, "onset_of_direct_absorption_at_10_per_μm_eV": 4.83, "direct_absorption_at_589_nm_per_μm": 0, "efficiency_of_an_ideal_solar_cell_0.5_μm_thick_by_direct_absorption_percent": 0.0}, "structure": {"origin_choice": 2, "cell": {"a": 5.071, "c": 11.372}, "sites": [["Gd", "4a", 0, 0.25, 0.125], ["V", "4b", 0, 0.25, 0.625], ["O", "16f", 0.1408, 0.0016, 0.2952]], "relaxed_in": "r²SCAN", "starting_structure": "a guess, made by putting other elements into a known structure and scaling its cell"}, "ground_state": {"method": "r²SCAN", "program": "dft", "energy_above_hull_meV_per_atom": 22, "magnetic_order": "antiferromagnetic"}, "notes_on_the_results": {"notes": ["Every transition is moved up by 1.22 eV, which makes the least direct gap 4.48 eV, as in HSE06. That is also its band gap, to within 0.02 eV.", "The transition across r²SCAN's least direct gap, at Γ, is forbidden or nearly so: its Kane energy 2|p|²/m is under 0.01 eV. The first transition at that point whose mean Kane energy is 1 eV or more lies 0.51 eV higher.", "Some polarisation reaches 1 per μm at 4.58 eV, and at 4.68 eV all of them do, a spread of 0.10 eV. By axis, it is first reached at 4.58 eV across c and 4.68 eV along c.", "Up to 11 eV, the mean ε₂, smoothed, has peaks of 6.3 at 5.4 eV and 6.7 at 8.5 eV.", "The remaining notes are on the crystal's structure and ground state.", "The crystal's relaxation began in space group C2/c with 12 atoms in the primitive cell, and ended within 0.03 Å of the higher symmetry of space group I4_1/a.", "The crystal lies 22 meV per atom above another structure of this formula, a measured one (COD 1527824) in space group I4_1/amd."]}, "run_times": {"this_property": ["HSE06 single point with band energies (12 atoms, 32 k-points, bands at 1 k-point, spin-polarised): 40 s on 16 vCPUs (AMD EPYC).", "r²SCAN single point with independent-particle optics, 2 runs (12 atoms, 256 k-points, spin-polarised): 2.1 min (1 k-point for the optics, 53 empty bands) and 14 min (68 empty bands) on 4 vCPUs (AMD EPYC).", "Together these used 75 vCPU-minutes."]}}